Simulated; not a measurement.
{"formula": "Ba2NAt", "space_group": "R-3m", "property": "refractive index and optical absorption", "method": {"name": "r²SCAN+rVV10 by independent particles, moved to HSE06's gap, without excitons, local fields, phonons or spin–orbit coupling", "program": "dft", "known_error": "In our tests on 54 crystals with direct gaps over 1.2 eV, it missed the refractive index measured below the gap by 3% on average, while Abbe numbers were about a quarter too high, and absorption near the edge was often only half the measured."}, "notes": ["If p, d or f levels of At form a band edge, spin–orbit coupling mixes them, which can brighten a weak or forbidden transition, though not one that parity forbids, and can shrink the spread between polarisations.", "The onsets share the error of HSE06's gap. In our tests on 150 semiconductors to which it gave 1 to 4 eV, HSE06 missed the measured gap by 0.3 eV on average, and was up to about 1 eV too narrow in ionic ones.", "Coordinates of k are in the reciprocal axes of the conventional cell.", "The remaining notes are on the crystal's structure and ground state.", "Nearly all the compounds of At from which the hull is built are copies of like elements' compounds, so a missing competing phase is likelier than usual.", "Spin–orbit coupling, left out unless a result names it, is strong in At. In our r²SCAN tests it raised four astatides' formation energies by 0.2 eV per At atom, lowered KAtF₄'s by as much, and narrowed the astatides' gaps by up to 0.9 eV.", "The gap in r²SCAN+rVV10 is typically 20 to 30% too narrow, by our tests."], "caution": "Some of these results are doubtful; see the notes after them.", "values": {"refractive_index_at_long_wavelengths": 2.37, "electronic_permittivity": 5.62, "refractive_index_at_589_nm": 2.59, "refractive_index_at_589_nm_by_polarisation": {"across c": 2.59, "along c": 2.61}, "birefringence_at_long_wavelengths": 0.019, "birefringence_at_589_nm": 0.022, "abbe_number": null, "onset_of_direct_absorption_at_1_per_μm_eV": 2.39, "onset_above_band_gap_eV": 0.43, "onset_of_direct_absorption_at_10_per_μm_eV": 2.95, "direct_absorption_at_589_nm_per_μm": 0.15, "efficiency_of_an_ideal_solar_cell_0.5_μm_thick_by_direct_absorption_percent": 12.4}, "structure": {"cell": {"a": 4.206, "c": 25.312}, "sites": [["Ba", "6c", 0, 0, 0.2767], ["N", "3a", 0, 0, 0], ["At", "3b", 0, 0, 0.5]], "relaxed_in": "r²SCAN+rVV10", "starting_structure": "a guess, made by putting other elements into another crystal's structure, with its cell estimated from like compounds, by learned potentials and a fit to DFT's volumes"}, "ground_state": {"method": "r²SCAN+rVV10", "program": "dft", "energy_above_hull_meV_per_atom": 0, "magnetic_order": "none"}, "notes_on_the_results": {"notes": ["Every transition is moved up by 0.64 eV, which makes the least direct gap 1.96 eV, as in HSE06. That is also its band gap.", "The transition across r²SCAN+rVV10's least direct gap, at the zone-boundary point k = (0, 0.5, 1), is weak: its Kane energy 2|p|²/m is 0.01 eV, as a mean over polarisations. The first transition at that point whose mean Kane energy is 1 eV or more lies 2.17 eV higher.", "Direct absorption that is under 1 per μm, but can still matter in a thick piece, begins at the least direct gap of 1.96 eV.", "Some polarisation reaches 1 per μm at 2.35 eV, and at 2.67 eV all of them do, a spread of 0.32 eV. By axis, it is first reached at 2.35 eV across c and 2.67 eV along c.", "Up to 9 eV, the mean ε₂, smoothed by 0.1 eV, has peaks of 4.4 at 3.3 eV, 7.2 at 4.3 eV and 8.3 at 7.1 eV.", "Light of 589 nm lies above the direct gap, so the index there is the real part of a complex one, which we haven't tested and which can change fast with the wavelength. The mean index rises by 0.2339 from 656 to 486 nm, for an Abbe number of 6.8, which doesn't count, since the crystal absorbs at or near those wavelengths.", "Sunlight (AM1.5G) offers 15.4 mA/cm² above the band gap of 1.96 eV, of which a film 500 nm thick on a mirror, with no reflection at its front, absorbs 8.2. With only the radiative loss of a perfect absorber with that gap, a film's efficiency would be 12.4%."]}, "run_times": {"this_property": ["HSE06 single point with band energies (4 atoms, 196 k-points, bands at 2 k-points): 24 s on 16 vCPUs (AMD EPYC).", "r²SCAN+rVV10 single point with independent-particle optics, 2 runs (4 atoms, 196 k-points): 14 s (1 k-point for the optics, 18 empty bands) and 2.8 min (34 empty bands, k·p interpolation between the k-points) on 4 vCPUs (AMD EPYC).", "Together these used 19 vCPU-minutes."]}}